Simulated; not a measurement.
{"formula": "Li3N", "space_group": "P6/mmm", "property": "the elastic constants, and the bulk, shear and Young's moduli", "method": {"name": "small strains, starting from the crystal as relaxed in AM05", "program": "VASP 6.6.1", "run_in": "AM05", "as_run": ["VASP strained the relaxed crystal, in AM05."], "in_general": "The cell is strained slightly along each independent direction, its atoms are relaxed, and the elastic constants are read from the stresses, in the ground state's own method and magnetic order. The moduli are Hill's means for a dense polycrystal at 0 K. They say how a perfect crystal gives at first, and nothing of when it yields or breaks. Our DFT code, VASP or ABINIT gives the forces and stresses, and our own scripts fit the constants to them. Outside our DFT code they also relax the atoms, and they correct VASP's stress for its cutoff."}, "notes": ["VASP strained the relaxed crystal, in AM05."], "caution": "Some of these results are doubtful; see the notes after them.", "values": {"bulk_modulus_in_GPa": null, "shear_modulus_in_GPa": null, "Young's_modulus_in_GPa": null}, "structure": {"cell": {"a": 3.621, "c": 3.858}, "sites": [["Li", "1a", 0, 0, 0], ["Li", "2d", "1/3", "2/3", 0.5], ["N", "1b", 0, 0, 0.5]], "relaxed_in": "AM05", "starting_structure": "a measured one from the Crystallography Open Database"}, "notes_on_the_results": {"notes": ["Stiffness: a strain of about 1% moves atoms by up to 0.15 Å, too far for the stresses to be taken as linear in it, so there are no reliable elastic constants. The crystal is very soft along that motion, or unstable. Atoms of the site Li2 move furthest, one of them roughly along c, under the strain ε₁ = −0.3%, ε₂ = −0.7%, ε₄ = −0.8%, ε₅ = +1.3%, ε₆ = −0.9% (x along a and y in the plane of a and b).", "A linear fit to the stresses all the same gives, in GPa, C₁₁ = 109, C₁₂ = 31.2, C₁₃ = 6.6, C₃₃ = 144, C₄₄ = 14.7 (atoms relaxed under strains of about 1%, x along a and y in the plane of a and b). Hill's mean of those gives a bulk modulus of 50.0 GPa and a shear modulus of 29.7 GPa. These numbers may be far off, and don't count as results."]}, "run_times": {"this_calculation": ["The learned potential PET-OMat, finite-difference Hessian to precondition DFT's relaxation, 4 runs (4 atoms): 1 to 9 s each on 4 vCPUs (AMD EPYC), summing to 20 s.", "VASP, AM05 relaxation in a fixed cell for the elastic constants, 4 runs (4 atoms, 8×8×8 k-mesh): from 12 s (1 step) to 2.1 min (12 steps) on 16 vCPUs (AMD EPYC), summing to 4.0 min.", "Together these used 65 vCPU-minutes."]}}